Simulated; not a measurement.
{"formula": "Sc2Ni4ZnGa3", "space_group": "P-4m2", "property": "optical response and colour of a metal", "method": {"name": "r²SCAN", "program": "dft", "known_error": "In our tests on 21 metals, its reflectance near 633 nm missed the measured one by 4 percentage points in the median, but by 19 to 28 in copper, TiN and AuAl₂, and in an earlier test by 38 in VN."}, "notes": ["The spectrum is that of independent particles, without local fields or spin–orbit coupling. The free electrons' damping isn't calculated, but taken as 0.1 eV. The transitions between bands are smeared by 0.1 eV, and their lifetimes, which would smooth peaks and dips, are left out.", "A reflectance is a flat surface's at normal incidence, and the colour is that of its mirror reflection in daylight. They and ε are means over polarisations. The film is free-standing and has that mean ε, and the sunlight is AM1.5G. The sphere is far smaller than the wavelength, and a value for a range is a mean over photon energy. The dip is the lowest clear local minimum from 390 to 750 nm, and its place is only rough.", "The lowest plasmon is taken as the first energy at which ε₁ rises through zero with an ε₂ under 2, or under 5 if that zero is sharp. The strongest peak of energy loss can lie far higher. Over 8 eV ε₁ often grazes zero, so the plasmon can be many eV wide, and another zero could have counted. Its energy hasn't been tested against measurement."], "values": {"unscreened_plasma_energy_of_free_electrons_eV": 4.4, "least_unscreened_plasma_energy_over_polarisations_eV": 3.14, "polarisation_of_plasmon_and_onset": "across c", "lowest_plasmon_eV": 14.49, "interband_onset_eV": null, "reflectance_percent": {"450 nm": 52, "550 nm": 49, "633 nm": 54, "650 nm": 55}, "permittivity_at_633_nm": {"ε1": -3.5, "ε2": 14}, "dip_in_reflectance": {"wavelength_nm": 550, "reflectance_percent": 49}, "interband_ε2": {"0.5 eV": 85, "0.75 eV": 72, "1 eV": 44, "1.25 eV": 25, "1.5 eV": 18, "2 eV": 14, "3 eV": 12, "5 eV": 6.0}, "plasmonic_quality_−ε1/ε2_at_633_nm": 0.25, "colour_CIELAB": {"L*": 76, "a*": 2, "b*": -2, "C*": 3}, "sunlight_absorbed_by_an_opaque_piece_percent": 37, "daylight_through_a_10_nm_film_percent": 29, "width_of_hyperbolic_range_eV": 0.0, "absorption_of_a_small_sphere_in_water_um2_per_um3": {"400 to 700 nm": 18, "700 to 1350 nm": 5.3}, "mean_interband_ε2_from_800_to_2500_nm": 48}, "structure": {"cell": {"a": 3.682, "c": 10.831}, "sites": [["Sc", "2g", 0, 0.5, 0.2631], ["Ni", "1a", 0, 0, 0], ["Ni", "1b", 0.5, 0.5, 0], ["Ni", "2g", 0, 0.5, 0.6504], ["Zn", "1c", 0.5, 0.5, 0.5], ["Ga", "1d", 0, 0, 0.5], ["Ga", "2g", 0, 0.5, 0.8645]], "relaxed_in": "r²SCAN", "starting_structure": "a calculated one from the Alexandria database"}, "ground_state": {"method": "r²SCAN", "program": "dft", "energy_above_hull_meV_per_atom": 83, "magnetic_order": "none"}, "notes_on_the_results": {"notes": ["The free electrons' plasma energy is 4.40 eV (4.9 across c and 3.1 along c). The plasmon is given for light polarised across c, where the crystal conducts best. With the transitions between bands, the lowest plasmon lies at 14.49 eV, where that polarisation's ε₁ rises through zero and ε₂, with the free electrons' part, is 0.83.", "For light polarised across c, the ε₂ of the transitions between bands is already over 1 at 0.3 eV, the lowest energy that is looked at, so no onset is given. A clear window, in which it stays under 1 just above the plasmon, is looked for only where the plasmon lies under 5 eV.", "At 633 nm, depending on the polarisation, it reflects 55% across c and 50% along c, a contrast of 5 points.", "The absorption of a small sphere of it in water has no strong, clear peak between 0.5 and 5 eV, but rises to 83 μm² per μm³ by 5 eV. The sphere's plasmon needs ε₁ near −3.5 and a small ε₂.", "From 2.10 eV to 2.54 eV, ε₁ is negative for one polarisation and positive for another, and that is the widest of several such stretches. But to count as hyperbolic it has to be larger in size than ε₂ in both, and no such range is 0.05 eV wide. Within that stretch it comes nearest at 2.43 eV, where ε is −1.2 + 16i across c and 1.1 + 16i along c."]}, "run_times": {"this_property": ["r²SCAN single point with independent-particle optics (10 atoms, 392 k-points, 152 bands, k·p interpolation between the k-points): 2.9 min on 4 vCPUs (Intel Xeon)."]}}